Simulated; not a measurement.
{"formula": "EuB2O4", "space_group": "Pbcn", "property": "band gap", "method": {"name": "HSE06, without phonons or spin–orbit coupling", "program": "our DFT code", "known_error": "In our tests on three rock-salt chalcogenides of divalent europium, HSE06's gap was 1 to 1.5 eV narrower than the measured one, and we have no test on its other compounds."}, "notes": ["With divalent europium this gap depends on the code: VASP's is usually about 0.3 eV narrower than our DFT code's.", "HSE06 with spin–orbit coupling isn't set up here for magnets.", "The remaining notes are on the crystal's structure and ground state.", "r²SCAN can make the volume of a compound of divalent Eu 5% too small.", "r²SCAN puts europium's filled 4f states too high, so the real gap may be much wider than r²SCAN's.", "r²SCAN can choose the wrong magnetic order, or give one to a crystal that really has none."], "caution": "The crystal's structure or ground state is in some doubt; see the notes after the results.", "values": {"band_gap_eV": 2.47, "gap_type": "direct", "valence_top_at": "Γ", "conduction_bottom_at": "Γ", "least_direct_gap_eV": 2.47, "band_gap_with_spin_orbit_eV": null}, "structure": {"cell": {"a": 12.044, "b": 4.34, "c": 6.533}, "sites": [["Eu", "4c", 0, 0.2373, 0.25], ["B", "8d", 0.1944, 0.3281, 0.6271], ["O", "8d", 0.0911, 0.2329, 0.5949], ["O", "8d", 0.2111, 0.3525, 0.1479]], "relaxed_in": "r²SCAN", "starting_structure": "a measured one from the Crystallography Open Database"}, "ground_state": {"method": "r²SCAN", "program": "our DFT code", "energy_above_hull_meV_per_atom": 11, "band_gap_eV": 0.34, "magnetic_order": "ferromagnetic", "kind_of_order_is_decided_in_this_method": false}, "notes_on_the_results": {"notes": ["Both edges belong to the majority spin.", "The remaining notes are on the crystal's structure and ground state.", "Going by its formulas, the lowest mixture of competing phases holds more trivalent Eu than the crystal does. r²SCAN binds that ion too weakly, and so puts the crystal too low against that mixture.", "The magnetic order is undecided, since the lowest states are too close to rank with confidence.", "The gap depends on the order: in r²SCAN and on the same k-points, another state, with opposed spins and no net moment, has a gap that is 0.09 eV wider."]}, "run_times": {"this_property": ["Our DFT code, HSE06 single point with band energies (28 atoms, 30 k-points, bands at 6 k-points, spin-polarised): 73 s on 16 vCPUs (AMD EPYC)."]}}